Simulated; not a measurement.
{"material": "amorphous Si₀.₉Zn₀.₁O₁.₉ on monolayer MoS₂", "family": "amorphous insulators on monolayer channels", "design": {"channel": "MoS2", "host": "Si", "guest": "Zn", "share": 0.1, "nitrogen": 0}, "what": "one cell of amorphous Si₀.₉Zn₀.₁O₁.₉", "formula": "Zn4O76Si36", "method": "Quenched from the melt with the learned potential PET-MAD, which also gave the vibrations, and relaxed with its cell in r²SCAN (our DFT code). The gap with vibrations is from one snapshot, so its difference from the gap at rest is noisy. A gap is at Γ. It passes over one filled level for every 20 anions, and up to as many empty ones that are spread over fewer than ten atoms. The optical permittivity is from r²SCAN in VASP.", "check_against_measurements": {"summary": "This method failed its check, against 20 barriers for holes by photoemission on MoS₂ and WS₂ of one or more layers. A change of insulator was 1.31 eV off (root mean square), where 0.5 was allowed and predicting no change gives 1.28. The values were 1.0 eV off, and the worst, one each of TiO₂ and ZnO, 2.5 eV. Three changes of channel on silica were 0.95 eV off, against 0.57. Six conduction edges by internal photoemission were from 0.4 eV too low to 1.4 eV too high. These figures are from before hydrogen was tethered to the anions in the melt. The channel's gap, which the barrier for electrons subtracts, is unchecked, as are the density, the permittivity and the bonds.", "properties": {}}, "caveats": ["By our own rule, a cell is partly crystallised if its cations' strongest Bragg peak is over half a perfect crystal's. Glassy ones have 0.15 to 0.4 of it, and some lie between.", "The hybrid's gaps of these glasses can miss those of real films by about 2 eV either way. Silica's is 9.9 eV against a measured 8.9 (Afanas'ev and Stesmans, 2000)."], "quench_ps": 13.8, "partly_crystallised": false, "density_g_cm3": 2.342, "optical_permittivity_zz": 2.145, "gap_ev": {"r2scan": 5.21, "hse06": 6.455, "dielectric_dependent_pbe0": 9.476, "dielectric_dependent_pbe0_with_vibrations": 9.128}, "cations": {"Si": {"anions_around": 4.0, "median_bond_angstrom": 1.62}, "Zn": {"anions_around": 2.5, "median_bond_angstrom": 1.798}}, "largest_force_left_ev_angstrom": 0.051, "structure_from_learned_potential": {"lattice_angstrom": [[12.051, 0.0, 0.0], [0.0, 12.051, 0.0], [0.0, 0.0, 12.051]], "sites_fractional": [["O", 0.7608, 0.9596, 0.8566], ["Si", 0.3129, 0.1968, 0.6668], ["O", 0.4218, 0.2238, 0.597], ["O", 0.6113, 0.1196, 0.5644], ["Si", 0.1845, 0.4885, 0.9456], ["O", 0.7618, 0.5413, 0.0522], ["Zn", 0.3861, 0.6369, 0.9934], ["O", 0.6312, 0.5421, 0.6509], ["Si", 0.5753, 0.4804, 0.5454], ["O", 0.4439, 0.5201, 0.5511], ["O", 0.1052, 0.1011, 0.1188], ["Si", 0.7278, 0.419, 0.0158], ["O", 0.7278, 0.3493, 0.3406], ["Si", 0.5916, 0.9673, 0.1589], ["O", 0.1786, 0.4723, 0.0809], ["O", 0.6639, 0.0041, 0.0531], ["Si", 0.2001, 0.9815, 0.5769], ["Si", 0.4767, 0.155, 0.2904], ["O", 0.2708, 0.9229, 0.2262], ["Zn", 0.4303, 0.0537, 0.9494], ["O", 0.739, 0.9532, 0.6404], ["O", 0.1666, 0.1588, 0.9217], ["O", 0.4717, 0.9184, 0.1171], ["O", 0.1959, 0.371, 0.8802], ["O", 0.8032, 0.5424, 0.2665], ["Si", 0.6268, 0.987, 0.5787], ["O", 0.0744, 0.0141, 0.5988], ["O", 0.9208, 0.1575, 0.2317], ["Si", 0.3102, 0.9709, 0.3477], ["O", 0.0063, 0.2239, 0.6232], ["O", 0.5888, 0.3475, 0.5595], ["Si", 0.083, 0.4765, 0.4233], ["O", 0.6387, 0.5198, 0.4327], ["O", 0.3477, 0.6726, 0.4299], ["O", 0.2801, 0.5725, 0.912], ["O", 0.1085, 0.4795, 0.2922], ["O", 0.154, 0.5573, 0.5113], ["Si", 0.0417, 0.5526, 0.5958], ["Si", 0.1818, 0.8151, 0.9619], ["O", 0.0998, 0.7301, 0.0219], ["O", 0.4112, 0.4445, 0.1221], ["Si", 0.6607, 0.7881, 0.4406], ["Si", 0.5332, 0.5005, 0.1063], ["O", 0.8064, 0.7337, 0.155], ["Si", 0.1448, 0.4006, 0.1881], ["Si", 0.0055, 0.1897, 0.1316], ["Zn", 0.904, 0.03, 0.3477], ["O", 0.3929, 0.8145, 0.7747], ["O", 0.2544, 0.3259, 0.214], ["O", 0.4695, 0.7374, 0.5878], ["O", 0.2891, 0.6578, 0.6574], ["Si", 0.5372, 0.2273, 0.5301], ["O", 0.9388, 0.1983, 0.013], ["O", 0.0066, 0.6534, 0.6766], ["Si", 0.5018, 0.8121, 0.6952], ["Si", 0.9676, 0.0967, 0.6004], ["O", 0.6311, 0.9192, 0.4624], ["O", 0.9566, 0.5941, 0.0993], ["O", 0.2157, 0.9802, 0.4419], ["O", 0.798, 0.6466, 0.7309], ["Si", 0.2581, 0.2557, 0.9019], ["Si", 0.0088, 0.6386, 0.9831], ["O", 0.5182, 0.6239, 0.0611], ["Si", 0.3806, 0.6394, 0.5571], ["Si", 0.6769, 0.0407, 0.9242], ["O", 0.5948, 0.4196, 0.0131], ["O", 0.9005, 0.0858, 0.4872], ["O", 0.3365, 0.212, 0.8004], ["O", 0.3018, 0.804, 0.0326], ["O", 0.1348, 0.9402, 0.9696], ["O", 0.6599, 0.8749, 0.2219], ["O", 0.1937, 0.7801, 0.8322], ["O", 0.6041, 0.7445, 0.7512], ["Si", 0.3628, 0.3205, 0.1339], ["Si", 0.8273, 0.9536, 0.7396], ["O", 0.4526, 0.2401, 0.1902], ["O", 0.7718, 0.7755, 0.3677], ["O", 0.9029, 0.0612, 0.7146], ["O", 0.5991, 0.4911, 0.2223], ["O", 0.7689, 0.3097, 0.0961], ["Si", 0.1799, 0.0597, 0.013], ["O", 0.2148, 0.282, 0.6377], ["Si", 0.8317, 0.6036, 0.1496], ["Si", 0.2722, 0.7762, 0.7234], ["O", 0.7994, 0.3658, 0.9125], ["Si", 0.82, 0.248, 0.9801], ["O", 0.3908, 0.7458, 0.226], ["Si", 0.9118, 0.7099, 0.7585], ["O", 0.2804, 0.07, 0.638], ["O", 0.4029, 0.8842, 0.3915], ["O", 0.2278, 0.8615, 0.6299], ["O", 0.9659, 0.523, 0.4819], ["Si", 0.4258, 0.7554, 0.3569], ["O", 0.3646, 0.0909, 0.3267], ["O", 0.0558, 0.4355, 0.6633], ["Si", 0.3574, 0.8523, 0.1489], ["O", 0.0631, 0.5367, 0.9154], ["O", 0.0451, 0.3156, 0.1598], ["O", 0.8784, 0.9239, 0.2438], ["O", 0.5195, 0.2213, 0.3973], ["Zn", 0.8134, 0.2638, 0.2574], ["O", 0.31, 0.044, 0.0358], ["O", 0.6944, 0.7286, 0.5553], ["Si", 0.6938, 0.4748, 0.3174], ["O", 0.3372, 0.2722, 0.0102], ["O", 0.93, 0.6959, 0.8909], ["Si", 0.6809, 0.6645, 0.6714], ["O", 0.9022, 0.8415, 0.7341], ["O", 0.57, 0.071, 0.2419], ["O", 0.7399, 0.1595, 0.9256], ["Si", 0.7857, 0.8309, 0.2455], ["O", 0.5557, 0.7316, 0.3768], ["O", 0.0987, 0.3484, 0.4651], ["Si", 0.0928, 0.3214, 0.5989], ["O", 0.5554, 0.0505, 0.8715], ["O", 0.5267, 0.9366, 0.6546]]}, "structure_after_r2scan": {"lattice_angstrom": [[12.575, 0.189, 0.256], [0.189, 12.006, -0.074], [0.256, -0.074, 11.696]], "sites_fractional": [["O", 0.7378, 0.9697, 0.8388], ["Si", 0.3076, 0.2017, 0.6557], ["O", 0.4052, 0.238, 0.5749], ["O", 0.5844, 0.1149, 0.5661], ["Si", 0.1903, 0.5004, 0.9393], ["O", 0.7699, 0.5413, 0.0399], ["Zn", 0.3942, 0.6248, 0.9892], ["O", 0.6363, 0.532, 0.6596], ["Si", 0.5791, 0.4754, 0.5523], ["O", 0.4543, 0.5199, 0.5634], ["O", 0.1203, 0.1106, 0.121], ["Si", 0.7403, 0.4166, 0.0091], ["O", 0.731, 0.3475, 0.3421], ["Si", 0.5772, 0.9508, 0.1494], ["O", 0.1813, 0.4827, 0.0776], ["O", 0.6448, 0.9921, 0.0408], ["Si", 0.2047, 0.9816, 0.586], ["Si", 0.4687, 0.1467, 0.2882], ["O", 0.2773, 0.9253, 0.2279], ["Zn", 0.4371, 0.0976, 0.9454], ["O", 0.7368, 0.9682, 0.6189], ["O", 0.1768, 0.1662, 0.9175], ["O", 0.4661, 0.9011, 0.1074], ["O", 0.1983, 0.3798, 0.8743], ["O", 0.7975, 0.5405, 0.2607], ["Si", 0.6155, 0.9849, 0.5837], ["O", 0.0847, 0.0147, 0.6237], ["O", 0.9353, 0.1627, 0.2326], ["Si", 0.3115, 0.9695, 0.3536], ["O", 0.004, 0.2202, 0.624], ["O", 0.5834, 0.3408, 0.5597], ["Si", 0.0809, 0.4761, 0.4254], ["O", 0.6395, 0.5183, 0.4364], ["O", 0.3568, 0.666, 0.4359], ["O", 0.2894, 0.5744, 0.9077], ["O", 0.1111, 0.4869, 0.2922], ["O", 0.1411, 0.5557, 0.519], ["Si", 0.0291, 0.5487, 0.6014], ["Si", 0.1811, 0.817, 0.971], ["O", 0.0879, 0.7454, 0.0296], ["O", 0.4266, 0.4339, 0.1223], ["Si", 0.6491, 0.781, 0.4441], ["Si", 0.5418, 0.4915, 0.1035], ["O", 0.8076, 0.7335, 0.1492], ["Si", 0.15, 0.4069, 0.1848], ["Si", 0.0196, 0.1971, 0.1305], ["Zn", 0.907, 0.0247, 0.3374], ["O", 0.3898, 0.8114, 0.7884], ["O", 0.2576, 0.3343, 0.21], ["O", 0.47, 0.7401, 0.5944], ["O", 0.2964, 0.6557, 0.6646], ["Si", 0.5258, 0.2281, 0.5228], ["O", 0.9571, 0.2047, 0.0099], ["O", 0.9896, 0.6528, 0.6796], ["Si", 0.4996, 0.807, 0.7099], ["Si", 0.9775, 0.0901, 0.6026], ["O", 0.6099, 0.9106, 0.4683], ["O", 0.9558, 0.592, 0.0948], ["O", 0.2136, 0.9767, 0.4466], ["O", 0.7879, 0.6467, 0.7427], ["Si", 0.2603, 0.2644, 0.8944], ["Si", 0.0097, 0.6508, 0.9825], ["O", 0.52, 0.6133, 0.0547], ["Si", 0.3903, 0.6389, 0.5651], ["Si", 0.6743, 0.0569, 0.9251], ["O", 0.6128, 0.4125, 0.0095], ["O", 0.9337, 0.0703, 0.4794], ["O", 0.3395, 0.2204, 0.789], ["O", 0.2935, 0.7945, 0.0394], ["O", 0.1484, 0.9476, 0.9741], ["O", 0.6472, 0.8593, 0.2105], ["O", 0.1931, 0.7762, 0.8389], ["O", 0.5926, 0.7312, 0.7657], ["Si", 0.3653, 0.3189, 0.1298], ["Si", 0.8139, 0.959, 0.725], ["O", 0.4406, 0.2227, 0.18], ["O", 0.7578, 0.7759, 0.3663], ["O", 0.8964, 0.0581, 0.709], ["O", 0.6032, 0.487, 0.2217], ["O", 0.7879, 0.3178, 0.099], ["Si", 0.195, 0.0667, 0.0102], ["O", 0.2029, 0.2784, 0.6387], ["Si", 0.832, 0.6023, 0.1422], ["Si", 0.2774, 0.7752, 0.7322], ["O", 0.8093, 0.3532, 0.9031], ["Si", 0.838, 0.2445, 0.9831], ["O", 0.3904, 0.7379, 0.2273], ["Si", 0.8958, 0.7124, 0.7625], ["O", 0.286, 0.0718, 0.6334], ["O", 0.3998, 0.8795, 0.3954], ["O", 0.2397, 0.8633, 0.6381], ["O", 0.9632, 0.5195, 0.4833], ["Si", 0.4277, 0.7501, 0.3587], ["O", 0.3627, 0.0908, 0.3423], ["O", 0.0428, 0.4311, 0.6696], ["Si", 0.3565, 0.8435, 0.1484], ["O", 0.0782, 0.5583, 0.907], ["O", 0.0559, 0.323, 0.1582], ["O", 0.8463, 0.9339, 0.2369], ["O", 0.5208, 0.2215, 0.3847], ["Zn", 0.8281, 0.2682, 0.261], ["O", 0.3204, 0.0502, 0.0238], ["O", 0.6844, 0.723, 0.5618], ["Si", 0.6945, 0.4725, 0.3157], ["O", 0.3402, 0.279, 1.0], ["O", 0.9257, 0.7045, 0.8955], ["Si", 0.6762, 0.657, 0.6814], ["O", 0.8794, 0.8405, 0.7258], ["O", 0.5524, 0.0527, 0.2391], ["O", 0.7644, 0.145, 0.955], ["Si", 0.77, 0.831, 0.2402], ["O", 0.5528, 0.7244, 0.3765], ["O", 0.0972, 0.3462, 0.4633], ["Si", 0.0857, 0.3174, 0.6005], ["O", 0.5671, 0.113, 0.8799], ["O", 0.5351, 0.9317, 0.6806]]}, "run_times": ["r²SCAN and HSE06 on the channel in our DFT code, 2 runs (3 to 12 atoms): 8 to 30 s each on 16 vCPUs (AMD EPYC, Intel Xeon).", "melt, quench and vibrations of the glass with PET-MAD, 6 runs (116 atoms): 1,247 to 2,965 s each on 4 vCPUs (AMD EPYC, Intel Xeon).", "r²SCAN relaxation of the glass in our DFT code, 6 runs (116 atoms): 167 to 259 s each on 16 vCPUs (AMD EPYC, Intel Xeon).", "levels of the glass in our DFT code, once with HSE06 and twice with dielectric-dependent PBE0, 6 runs (116 atoms): 216 to 389 s each on 16 vCPUs (AMD EPYC, Intel Xeon).", "melt and quench of the film with PET-MAD, 16 runs (140 atoms): 1,826 to 2,728 s each on 4 vCPUs (AMD EPYC).", "relaxation of the sheet on the film with PET-MAD and D3, 16 runs (176 atoms): 410 to 1,169 s each on 4 vCPUs (AMD EPYC).", "r²SCAN+rVV10 relaxation of the stack in our DFT code, 16 runs (176 atoms): 52 to 173 s each on 16 vCPUs (AMD EPYC, Intel Xeon)."]}